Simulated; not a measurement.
{"formula": "Au6ZnSn", "space_group": "C2/m", "property": "relaxed structure and formation energy", "method": {"name": "r²SCAN", "program": "dft", "known_error": "On alloys and other crystals with few anions or none in our tests, it missed measured formation enthalpies by 0.05 eV per atom and volumes by 1.5% on average. Its competing phases and elements may have used any of our builds. Put on one zero, their energies agreed within 0.13 meV per atom in nine of ten, but about one magnetic run in fifty ended in another state."}, "notes": ["A learned potential took the relaxation's first steps, and DFT finished it. No distortion of lower symmetry was looked for, except any that an order of spins or orbitals brings, so the crystal may be unstable against one.", "The values with spin–orbit coupling rest on a further run, with no atom moved. All the others leave it out.", "The hull is built from a list of measured and predicted phases of these elements, in the same method. Most of those were relaxed by a learned potential and then loosely by DFT, which in a few left the potential's cell as it was.", "In our tests the cohesive energies of 22 transition metals missed by 0.4 eV per atom on average, and a compound carries its elements' errors in proportion.", "The states at the Fermi level are averaged over about 0.1 eV.", "A label such as Au1 counts that element's sites, in the structure's order.", "The formation energy is relative to fcc Au, hcp Zn and grey Sn.", "Our list of phases has no other structure of this formula, so none was compared.", "r²SCAN puts grey tin, the reference for Sn, about 0.1 eV per atom too far below white tin, the metal (against the real difference in Mehl et al., arXiv:2010.07168). So a metal's formation energy can be about 0.1 eV too high for each Sn atom, as our fit to measured intermetallics also finds, with a wide scatter. That changes its energy above the hull only where elemental Sn is a competing phase."], "caution": "Some of these results are doubtful; see the notes after them.", "values": {"formation_energy_eV_per_atom": -0.045, "energy_above_hull_meV_per_atom": 62, "cohesive_energy_eV_per_atom": 3.2, "band_gap_eV": 0.0, "states_at_fermi_level_per_eV_per_atom": 0.36, "unenhanced_sommerfeld_coefficient_mJ_per_K2_per_mol_of_atoms": 0.85, "density_g_per_cm3": 15.45, "volume_Å3_per_atom": 18.36, "magnetic_order": "none", "formation_energy_with_spin_orbit_eV_per_atom": -0.042, "band_gap_with_spin_orbit_eV": 0.0, "states_at_fermi_level_with_spin_orbit_per_eV_per_atom": 0.38, "dimensions_of_bonding": 3, "is_polar": false, "nearest_neighbours_Å": {"Au–Zn": 2.65, "Au–Sn": 2.92}, "neighbours": {"Au1": "1 Zn at 2.69 Å, 9 Au at 2.86 to 3.14 Å and 1 Sn at 2.96 Å", "Au2": "2 Zn at 2.65 and 3.19 Å, 7 Au at 2.83 to 3.14 Å and 2 Sn at 2.92 and 2.94 Å", "Zn": "10 Au (4 at 2.65, 2 at 2.69 and 4 at 3.19 Å)", "Sn": "10 Au (4 at 2.92, 4 at 2.94 and 2 at 2.96 Å)"}, "shortest_distances_of_other_pairs_Å": {"Zn–Sn": 3.55}, "lowest_mixture_of_other_formulas": [{"formula": "Au3Zn", "space_group": "Cmce", "share_of_atoms": 0.5, "formation_energy_eV_per_atom": -0.149, "structure_is_from": "the Materials Project"}, {"formula": "AuSn", "space_group": "P6_3/mmc", "share_of_atoms": 0.25, "formation_energy_eV_per_atom": -0.13, "structure_is_from": "the Materials Project"}, {"formula": "Au", "share_of_atoms": 0.25}], "energy_above_that_mixture_meV_per_atom": 62}, "structure": {"cell": {"a": 7.378, "b": 7.099, "c": 6.59, "beta": 121.7}, "sites": [["Au", "4i", 0.2782, 0, 0.4737], ["Au", "8j", 0.1053, 0.2183, 0.7517], ["Zn", "2a", 0, 0, 0], ["Sn", "2b", 0, 0.5, 0]], "relaxed_in": "r²SCAN", "before_relaxation": {"source": "a calculated one from the Alexandria database", "space_group": "C2/m", "cell": {"a": 7.343, "b": 7.333, "c": 6.574, "beta": 120.96}, "sites": [["Au", "4i", 0.2728, 0, 0.4751], ["Au", "8j", 0.11, 0.2225, 0.7515], ["Zn", "2a", 0, 0, 0], ["Sn", "2b", 0, 0.5, 0]]}}, "notes_on_the_results": {"notes": ["In a separate calculation of its elastic constants at 0 K, a strain lowered the structure's energy, so it came out mechanically unstable. These values are for it undistorted.", "No lower state came from starting with parallel spins."]}, "run_times": {"relaxation_and_ground_state": ["The learned potential PET-MAD, first guess at the structure, which DFT may not use (8 atoms): 17 s on 4 vCPUs (Intel Xeon).", "r²SCAN single point, 4 runs (8 atoms): from 8 s (245 k-points, light settings) to 21 s (245 k-points, spin-polarised, light settings) on 4 vCPUs (AMD EPYC), summing to 54 s.", "r²SCAN single point (8 atoms, 600 k-points): 9 s on 16 vCPUs (AMD EPYC).", "r²SCAN relaxation, 2 runs (8 atoms): 13 s (256 k-points, 7 steps) and 18 s (600 k-points, 4 steps) on 16 vCPUs (AMD EPYC).", "r²SCAN single point with band energies (8 atoms, 320 k-points, bands at 403 k-points): 18 s on 16 vCPUs (AMD EPYC).", "r²SCAN single point with density of states (8 atoms, 128 k-points, 1,024-point k-mesh for the density of states): 7 s on 16 vCPUs (AMD EPYC).", "r²SCAN+SOC single point with density of states (8 atoms, 128 k-points, 1,024-point k-mesh for the density of states): 36 s on 16 vCPUs (AMD EPYC).", "Together these used 32 vCPU-minutes."]}}